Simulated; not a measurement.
{"material": "amorphous SiO₂/largely crystalline HfO₂ with an oxide layer of 50% Ga and 50% V", "family": "dipole layers between amorphous silica and largely crystalline hafnia", "design": {"dopant": "V", "codopant": "Ga", "share": 50}, "added_cations_1e14_per_cm2": {"Ga": 3.63, "V": 3.63}, "method": "Learned potentials made this structure. NEP89 quenched the two films, and PET-MAD relaxed them, and then, with every mass set to 25 u, melted the middle of the stack at 5000 K, held it at 3200 K for 4.5 ps, cooled it to 1400 K in 9 ps and then to 100 K, and relaxed it. r²SCAN at 500 eV (PAW, Γ point, dipole correction) then relaxed it for up to 12 steps, towards 0.12 eV/Å. Atoms tagged 0 stayed where the potentials put them, and those tagged 2 moved as one body. The undoped stacks' and crystalline oxides' values were calculated beforehand in the DFT code, with the same PAW files. A threshold shift is the vacuum step of a blank, which is the same stack with a layer of HfO₂, less this stack's.", "check_against_measurements": "This method missed its check: for six elements, differences between mean shifts were 0.32 V off, where 0.25 was allowed and predicting no change gives 0.44. That supports a large change's direction, and not its size. The other quantities are unchecked. No measured shift was compared for Ga. No measured shift was compared for V.", "limits": "There is no silicon channel, gate metal or fixed charge, and the layer was put at the interface by hand. The potentials have no explicit long-range electrostatics. PET-MAD's energies favour large dipoles more than r²SCAN's do, so it probably exaggerates differences between layers. The slab's free faces can set its gap. The melt's height is fixed by an assumed volume for each oxide, which the added thickness mostly repeats.", "note": "This is one small glass. Its step scatters from glass to glass by 0.6 to 1.2 V, depending on the layer, so only the mean of many is a prediction. A state's shares are as the DFT code divides it among the atoms, and another division would give other shares.", "zero_of_the_shifts": "The blank only adds HfO₂ to HfO₂, which should shift nothing, yet its vacuum step lies 0.26 ± 0.05 V from that of the stack with no layer, for an unknown cause. So the zero of these shifts is unsure by about that much, and those from the blank were mostly more negative than the measured ones. This layer's mean shift is negative from the blank and positive from the stack with no layer, so the calculation doesn't show which way it moves a threshold.", "threshold_shift_of_all_cells_V": {"mean": -0.063, "standard_error": 0.073, "cells": 124, "mean_from_the_stack_with_no_layer": 0.216}, "r2SCAN": {"vacuum_step_hafnia_less_silica_eV": -0.984, "slab_gap_eV": 1.492, "highest_filled_state_shares": {"Si": 0.0, "O": 0.95, "Hf": 0.05, "V": 0.0, "Ga": 0.0}, "lowest_empty_state_shares": {"Si": 0.0, "O": 0.25, "Hf": 0.02, "V": 0.72, "Ga": 0.0}, "threshold_shift_V": -0.176, "largest_force_left_eV_per_angstrom": 0.041, "dopants": {"Ga": {"effective_coordination_number": 4.07, "oxygen_bond_angstrom": 1.875, "share_of_its_oxygens_on_Si": 0.29, "share_of_its_oxygens_on_Hf": 0.64}, "V": {"effective_coordination_number": 3.9, "oxygen_bond_angstrom": 1.724, "share_of_its_oxygens_on_Si": 0.14, "share_of_its_oxygens_on_Hf": 0.5}}, "Si_O_Si_bridges": 43, "oxygens_on_one_Si": 10, "O_O_bonds": 0}, "structure_from_the_learned_potentials": {"cell_angstrom": [10.5, 10.5, 30.0], "elements": "Si Si O O Si O Si O Si Si O O O O O O Si O O Si O O Si O O O O O Si O O O O Si O O Si Si O O Si O Si Si O O Si Si O O O O O O Si O O O O O O O Si O O Si O Si Si O O Si O O O O O O Hf O Hf O O O Hf O O O O O O O Hf O O Hf O O O Hf O Hf Hf Hf Hf O Hf O Hf Hf O Hf O O O O O Hf O O Hf Hf O O Hf Hf O O O O O O O O O Hf Hf O O O Hf O Hf Hf O O O O O V O Ga O O O V O O O O O O V Ga O V Ga Ga", "tags": "010100001110000111011110010011111110011000011100010101100011100111101110222111122111211111221222111121221221211221212112212121111211122211211112111111111111111111111111", "positions_angstrom": [[4.026, 0.804, 6.364], [8.898, 4.698, 14.018], [7.85, 9.579, 5.518], [7.539, 6.956, 9.906], [6.425, 9.243, 6.275], [7.815, 1.216, 8.731], [9.622, 6.257, 6.193], [5.628, 2.714, 9.011], [4.486, 8.102, 10.64], [2.564, 2.698, 10.719], [1.195, 5.716, 11.888], [0.784, 2.546, 5.673], [5.471, 4.987, 5.724], [0.204, 5.222, 5.492], [9.85, 6.064, 7.812], [4.974, 7.496, 9.216], [6.824, 1.782, 9.917], [1.572, 10.186, 9.865], [6.724, 6.075, 7.785], [6.206, 6.425, 9.215], [10.274, 4.528, 9.988], [3.527, 3.954, 10.408], [0.297, 4.414, 11.534], [9.876, 7.841, 5.846], [8.093, 5.905, 5.683], [3.947, 9.611, 10.582], [2.8, 4.302, 5.612], [1.184, 4.244, 7.685], [7.442, 8.172, 10.935], [5.816, 0.778, 10.653], [1.517, 6.345, 9.36], [2.215, 2.104, 9.275], [3.021, 1.899, 14.201], [4.713, 4.027, 9.309], [5.701, 5.11, 9.982], [3.598, 0.368, 7.897], [8.024, 10.09, 8.641], [1.699, 6.892, 10.894], [5.886, 8.189, 11.51], [4.524, 2.376, 6.208], [1.084, 0.961, 5.976], [5.212, 10.276, 5.891], [9.383, 9.387, 6.087], [10.083, 0.132, 14.692], [8.434, 7.766, 12.093], [3.433, 1.591, 11.483], [1.238, 4.073, 6.074], [2.177, 0.593, 8.686], [4.113, 4.438, 7.865], [4.651, 0.021, 12.989], [6.049, 7.687, 5.877], [3.27, 7.203, 11.21], [2.629, 0.649, 5.495], [7.927, 9.498, 10.138], [8.707, 0.753, 12.228], [6.734, 9.429, 7.878], [9.28, 9.691, 7.693], [1.032, 0.646, 7.564], [7.95, 1.871, 11.228], [1.275, 3.109, 11.605], [0.756, 8.172, 11.161], [10.432, 10.447, 5.394], [4.257, 4.004, 6.307], [9.542, 1.237, 13.606], [5.248, 3.456, 15.988], [0.888, 9.785, 11.296], [9.93, 0.025, 11.405], [0.467, 5.274, 8.705], [4.476, 0.384, 11.418], [7.579, 10.251, 12.943], [1.794, 10.111, 12.58], [6.55, 6.152, 6.19], [5.532, 9.955, 23.794], [7.998, 8.536, 22.451], [2.982, 10.079, 23.907], [10.047, 3.748, 18.149], [9.845, 9.118, 14.206], [0.193, 1.337, 21.842], [0.568, 4.938, 19.55], [0.005, 10.106, 23.95], [9.834, 1.532, 23.597], [8.677, 1.249, 18.894], [0.234, 8.196, 21.866], [1.897, 6.363, 20.068], [9.601, 4.87, 23.464], [1.01, 1.314, 18.145], [5.614, 6.081, 15.33], [7.459, 7.121, 20.397], [1.327, 3.03, 20.192], [0.265, 4.927, 21.717], [3.094, 6.736, 23.835], [8.022, 4.684, 22.28], [2.612, 2.48, 18.656], [0.597, 3.195, 23.744], [8.467, 6.562, 23.925], [6.754, 10.14, 22.224], [9.712, 4.064, 15.278], [8.085, 2.428, 16.655], [5.356, 5.355, 21.736], [9.227, 8.29, 19.485], [5.562, 1.48, 21.988], [5.937, 8.354, 19.567], [4.237, 8.418, 23.345], [1.927, 3.191, 22.218], [4.604, 7.78, 15.916], [2.75, 8.445, 21.931], [1.638, 10.142, 22.301], [10.45, 9.363, 18.353], [4.289, 1.232, 23.598], [5.635, 1.921, 19.882], [9.443, 6.111, 19.403], [9.659, 8.211, 23.502], [0.407, 6.622, 23.806], [5.233, 8.891, 17.509], [2.827, 4.984, 21.99], [5.713, 6.138, 18.974], [5.814, 1.922, 24.606], [3.779, 5.69, 19.404], [9.17, 9.851, 20.624], [8.684, 3.142, 24.306], [6.963, 6.51, 22.407], [7.45, 5.221, 19.326], [8.073, 1.052, 22.876], [4.2, 3.417, 19.653], [4.356, 5.119, 23.499], [8.238, 8.062, 13.957], [9.386, 0.186, 16.16], [3.806, 0.772, 19.097], [1.166, 0.199, 15.217], [3.513, 3.196, 23.668], [1.581, 10.14, 20.289], [5.532, 8.371, 21.688], [2.331, 4.526, 18.279], [5.585, 6.948, 23.781], [2.767, 1.327, 22.076], [1.72, 6.646, 22.236], [4.519, 0.269, 17.01], [3.713, 6.435, 17.438], [6.045, 4.475, 24.286], [6.215, 0.477, 15.746], [10.32, 0.75, 19.803], [6.252, 10.313, 20.236], [7.78, 0.439, 17.387], [6.874, 2.989, 23.366], [2.295, 4.248, 15.553], [7.787, 4.988, 17.359], [2.783, 6.989, 15.266], [3.938, 7.964, 19.608], [3.362, 2.037, 16.735], [2.27, 5.895, 16.491], [6.342, 8.428, 14.679], [0.953, 10.288, 17.079], [6.016, 1.267, 18.028], [2.642, 9.592, 17.454], [4.422, 4.137, 13.827], [3.504, 3.109, 15.22], [3.916, 9.651, 15.238], [8.79, 6.258, 14.37], [7.709, 8.925, 18.351], [7.345, 4.13, 14.027], [6.969, 3.403, 19.924], [9.598, 4.312, 12.611], [8.945, 3.802, 16.855], [6.074, 10.2, 14.106], [0.857, 6.365, 17.099], [5.777, 4.507, 14.765], [2.896, 9.432, 19.272], [2.764, 0.006, 14.033]]}, "structure_after_r2SCAN": {"cell_angstrom": [10.5, 10.5, 30.0], "elements": "Si Si O O Si O Si O Si Si O O O O O O Si O O Si O O Si O O O O O Si O O O O Si O O Si Si O O Si O Si Si O O Si Si O O O O O O Si O O O O O O O Si O O Si O Si Si O O Si O O O O O O Hf O Hf O O O Hf O O O O O O O Hf O O Hf O O O Hf O Hf Hf Hf Hf O Hf O Hf Hf O Hf O O O O O Hf O O Hf Hf O O Hf Hf O O O O O O O O O Hf Hf O O O Hf O Hf Hf O O O O O V O Ga O O O V O O O O O O V Ga O V Ga Ga", "tags": "010100001110000111011110010011111110011000011100010101100011100111101110222111122111211111221222111121221221211221212112212121111211122211211112111111111111111111111111", "positions_angstrom": [[4.026, 0.804, 6.364], [9.029, 4.924, 14.028], [7.85, 9.579, 5.518], [7.566, 6.934, 9.957], [6.425, 9.243, 6.275], [7.815, 1.216, 8.731], [9.622, 6.257, 6.193], [5.628, 2.714, 9.011], [4.534, 8.131, 10.641], [2.573, 2.722, 10.699], [1.267, 5.744, 11.875], [0.784, 2.546, 5.673], [5.471, 4.987, 5.724], [0.204, 5.222, 5.492], [9.85, 6.064, 7.812], [5.033, 7.523, 9.224], [6.853, 1.825, 9.903], [1.618, 10.172, 9.867], [6.724, 6.075, 7.785], [6.24, 6.427, 9.228], [10.305, 4.534, 10.0], [3.517, 3.986, 10.379], [0.352, 4.455, 11.542], [9.876, 7.841, 5.846], [8.093, 5.905, 5.683], [4.004, 9.644, 10.586], [2.8, 4.302, 5.612], [1.184, 4.244, 7.685], [7.475, 8.187, 10.946], [5.889, 0.798, 10.654], [1.495, 6.382, 9.356], [2.193, 2.106, 9.272], [3.164, 2.16, 14.14], [4.722, 4.038, 9.303], [5.717, 5.111, 9.979], [3.598, 0.368, 7.897], [8.024, 10.09, 8.641], [1.732, 6.933, 10.884], [5.923, 8.211, 11.527], [4.524, 2.376, 6.208], [1.084, 0.961, 5.976], [5.212, 10.276, 5.891], [9.383, 9.387, 6.087], [10.187, 0.403, 14.659], [8.484, 7.893, 12.118], [3.489, 1.635, 11.432], [1.238, 4.073, 6.074], [2.177, 0.593, 8.686], [4.113, 4.438, 7.865], [4.731, 0.142, 12.972], [6.049, 7.687, 5.877], [3.308, 7.233, 11.176], [2.629, 0.649, 5.495], [7.953, 9.499, 10.129], [8.796, 0.899, 12.183], [6.734, 9.429, 7.878], [9.28, 9.691, 7.693], [1.032, 0.646, 7.564], [8.002, 1.984, 11.177], [1.304, 3.132, 11.612], [0.82, 8.221, 11.23], [10.432, 10.447, 5.394], [4.257, 4.004, 6.307], [9.642, 1.451, 13.518], [5.318, 3.817, 15.992], [0.946, 9.84, 11.322], [9.988, 0.099, 11.384], [0.467, 5.274, 8.705], [4.533, 0.431, 11.393], [7.68, 10.421, 12.933], [1.859, 10.24, 12.584], [6.55, 6.152, 6.19], [5.712, 10.432, 23.745], [8.178, 9.013, 22.402], [3.162, 10.556, 23.858], [10.131, 4.134, 18.214], [9.946, 9.368, 14.231], [0.375, 1.837, 21.8], [0.724, 5.379, 19.522], [0.185, 10.583, 23.901], [10.014, 2.009, 23.548], [8.82, 1.662, 18.852], [0.363, 8.605, 21.774], [2.068, 6.799, 19.998], [9.781, 5.346, 23.415], [1.154, 1.748, 18.074], [5.76, 6.383, 15.269], [7.63, 7.565, 20.356], [1.513, 3.474, 20.131], [0.449, 5.384, 21.668], [3.273, 7.213, 23.786], [8.202, 5.161, 22.231], [2.763, 2.921, 18.566], [0.777, 3.672, 23.694], [8.646, 7.038, 23.876], [6.933, 10.617, 22.175], [9.884, 4.354, 15.295], [8.194, 2.832, 16.665], [5.557, 5.799, 21.698], [9.416, 8.752, 19.535], [5.741, 1.957, 21.939], [6.101, 8.792, 19.53], [4.417, 8.895, 23.296], [2.107, 3.668, 22.169], [4.767, 8.133, 15.898], [2.93, 8.922, 21.882], [1.818, 10.619, 22.252], [10.613, 9.774, 18.346], [4.469, 1.709, 23.549], [5.783, 2.368, 19.82], [9.622, 6.564, 19.357], [9.839, 8.688, 23.453], [0.586, 7.098, 23.757], [5.401, 9.286, 17.472], [3.007, 5.46, 21.941], [5.879, 6.583, 18.918], [5.994, 2.399, 24.556], [3.93, 6.123, 19.297], [9.367, 10.359, 20.623], [8.864, 3.618, 24.257], [7.143, 6.987, 22.358], [7.618, 5.674, 19.278], [8.252, 1.528, 22.827], [4.347, 3.881, 19.555], [4.536, 5.596, 23.45], [8.353, 8.298, 13.969], [9.49, 0.552, 16.115], [3.944, 1.222, 19.058], [1.273, 0.495, 15.167], [3.693, 3.673, 23.619], [1.73, 10.601, 20.255], [5.707, 8.835, 21.642], [2.441, 4.967, 18.171], [5.765, 7.425, 23.732], [2.947, 1.804, 22.027], [1.9, 7.123, 22.187], [4.652, 0.654, 16.974], [3.851, 6.838, 17.36], [6.225, 4.952, 24.236], [6.32, 0.86, 15.679], [10.48, 1.25, 19.761], [6.4, 10.768, 20.196], [7.911, 0.829, 17.374], [7.054, 3.466, 23.317], [2.435, 4.574, 15.453], [7.954, 5.426, 17.31], [2.99, 7.311, 15.157], [4.099, 8.394, 19.56], [3.482, 2.391, 16.666], [2.423, 6.235, 16.372], [6.485, 8.732, 14.718], [1.098, 10.688, 17.055], [6.151, 1.667, 17.979], [2.786, 10.015, 17.447], [4.579, 4.401, 13.758], [3.633, 3.422, 15.117], [4.034, 9.975, 15.244], [8.926, 6.492, 14.343], [7.883, 9.372, 18.376], [7.482, 4.349, 14.08], [7.119, 3.852, 19.848], [9.661, 4.433, 12.626], [9.083, 4.185, 16.869], [6.186, 10.482, 14.096], [0.994, 6.745, 16.886], [5.908, 4.803, 14.744], [3.048, 9.866, 19.259], [2.861, 0.259, 13.996]]}, "run_times": ["melt and quench of 2 cells with the learned potential PET-MAD, 64 runs (168 atoms): 2,579 to 6,578 s each on 4 vCPUs (AMD EPYC, Intel Xeon).", "r²SCAN relaxation, 128 runs (168 atoms): 126 to 1,663 s each on 16 vCPUs (AMD EPYC, Intel Xeon).", "HSE06 single point, 4 runs (168 atoms): 616 to 1,709 s each on 16 vCPUs (AMD EPYC, Intel Xeon)."]}